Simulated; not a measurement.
{"formula": "Ce5Hf2O12", "space_group": "C2/m", "property": "relaxed structure and formation energy", "method": {"name": "r²SCAN+U (U = 1 eV on Ce)", "program": "dft", "known_error": "On oxides and halides of Ce and uranium in our tests, it missed measured formation enthalpies by 0.04 eV per atom on average."}, "notes": ["A learned potential took the relaxation's first steps, and DFT finished it. No distortion of lower symmetry was looked for, except any that an order of spins or orbitals brings, so the crystal may be unstable against one.", "The values with spin–orbit coupling rest on a further run, with no atom moved and the spins started along c. All the others leave it out.", "The hull is built from a list of measured and predicted phases of these elements, in the same method. Most of those were relaxed by a learned potential and then loosely by DFT, which in a few left the potential's cell as it was.", "The energies of the metals with a U, and of O₂, F₂ and Cl₂, each have a shift that is fitted to measured formation enthalpies.", "A label such as Ce1 counts that element's sites, in the structure's order.", "The formation energy is relative to Ce's fitted energy, hcp Hf and O₂'s fitted energy.", "Our list of phases has no other structure of this formula, so none was compared.", "The formation energy isn't corrected for spin–orbit coupling.", "r²SCAN+U can choose the wrong magnetic order, or give one to a crystal that really has none."], "caution": "Some of these results are doubtful; see the notes after them.", "values": {"formation_energy_eV_per_atom": -3.856, "energy_above_hull_meV_per_atom": 32, "band_gap_eV": 0.0, "states_at_fermi_level_per_eV_per_atom": 0.84, "unenhanced_sommerfeld_coefficient_mJ_per_K2_per_mol_of_atoms": 1.97, "density_g_per_cm3": 7.19, "volume_Å3_per_atom": 15.19, "magnetic_order": "ferromagnetic", "kind_of_order_is_decided_in_this_method": false, "net_moment_μB_per_formula_unit": 4.0, "band_gap_with_spin_orbit_eV": 0.0, "states_at_fermi_level_with_spin_orbit_per_eV_per_atom": 0.84, "dimensions_of_bonding": 3, "is_polar": false, "nearest_neighbours_Å": {"Hf–O": 2.05, "Ce–O": 2.38}, "neighbours": {"Ce1": "6 O (2 at 2.39 and 4 at 2.46 Å) [CeO₆ octahedron, angles 77 to 103°]", "Ce2 and Ce3": "7 O at 2.38 to 2.50 Å", "Hf": "6 O (2 at 2.05, 2 at 2.06 and 2 at 2.12 Å) [HfO₆ octahedron, angles 83 to 96°]", "O1": "2 Hf at 2.05 Å (95° apart) and 1 Ce at 2.39 Å", "O2": "2 Hf at 2.12 Å (97° apart) and 2 Ce at 2.46 and 2.50 Å", "O3": "4 Ce (1 at 2.39, 1 at 2.41 and 2 at 2.46 Å)", "O4": "1 Hf at 2.06 Å and 3 Ce (1 at 2.38, 1 at 2.44 and 1 at 2.49 Å)"}, "shortest_distances_of_other_pairs_Å": {"Hf–Hf": 3.01, "Ce–Hf": 3.5, "Ce–Ce": 3.61}, "lowest_mixture_of_other_formulas": [{"formula": "Ce6HfO12", "space_group": "R-3", "share_of_atoms": 0.5, "formation_energy_eV_per_atom": -3.857, "structure_is_from": "Alexandria"}, {"formula": "Ce2Hf2O7", "space_group": "Fd-3m", "share_of_atoms": 0.434, "formation_energy_eV_per_atom": -3.937, "structure_is_by_analogy": true}, {"formula": "Ce2O3", "space_group": "Ia-3", "share_of_atoms": 0.066, "formation_energy_eV_per_atom": -3.795, "structure_is_from": "the Materials Project"}], "energy_above_that_mixture_meV_per_atom": 32}, "structure": {"cell": {"a": 12.891, "b": 6.189, "c": 7.562, "beta": 106.95}, "sites": [["Ce", "2a", 0, 0, 0], ["Ce", "4i", 0.3041, 0, 0.1407], ["Ce", "4i", 0.3039, 0, 0.6636], ["Hf", "4h", 0, 0.2435, 0.5], ["O", "4i", 0.0017, 0, 0.3168], ["O", "4i", 0.4983, 0, 0.685], ["O", "8j", 0.1558, 0.2488, 0.0732], ["O", "8j", 0.1666, 0.2704, 0.5873]], "relaxed_in": "r²SCAN+U (U = 1 eV on Ce)", "before_relaxation": {"source": "a calculated one from the Alexandria database", "space_group": "C2/m", "cell": {"a": 12.894, "b": 6.194, "c": 7.548, "beta": 106.81}, "sites": [["Ce", "2a", 0, 0, 0], ["Ce", "4i", 0.3023, 0, 0.1398], ["Ce", "4i", 0.3024, 0, 0.6632], ["Hf", "4h", 0, 0.2445, 0.5], ["O", "4i", 0.0024, 0, 0.3156], ["O", "4i", 0.4973, 0, 0.6849], ["O", "8j", 0.1546, 0.2465, 0.0729], ["O", "8j", 0.1674, 0.269, 0.5885]]}}, "notes_on_the_results": {"notes": ["The states at the Fermi level are averaged over about 0.1 eV. Its bands overlap so little that this average may be what gives it most of them, so they and the Sommerfeld coefficient are only rough.", "Through its 6 O, Ce1 shares edges with 2 Ce, and corners with 8 Ce (Ce–O–Ce 123 to 125°) and 4 Hf. Through its 7 O, Ce2 shares edges with 7 Ce and 2 Hf, and corners with 3 Ce. Through its 7 O, Ce3 shares edges with 6 Ce and 2 Hf, and corners with 3 Ce and 2 Hf. Through its 6 O, Hf shares edges with 4 Ce and 2 Hf, and corners with 4 Ce.", "The relaxed crystal is itself among the listed phases, one from Alexandria.", "The magnetic order is undecided, since the lowest states are too close to rank with confidence.", "Occupations of the f shells' natural orbitals, out of 1 for each spin, with U = 1 eV on Ce: Ce1, majority 0.92, 0.04 × 2, 0.03, 0.01 × 3 and minority 0.03 × 2, 0.02, 0.01 × 3, 0.00; Ce2, majority 0.72, 0.05, 0.03 × 2, 0.02 × 3 and minority 0.04, 0.02 × 4, 0.01 × 2; Ce3, majority 0.82, 0.04, 0.03, 0.02 × 3, 0.01 and minority 0.03, 0.02 × 3, 0.01 × 3.", "The electrons with a U may settle in several states, and this is the lowest that a search found in this cell. The orbitals with a U have less symmetry than the starting structure, and the atoms were free to follow. The moment on Ce is the spin alone, without the orbital moment, which opposes the spin and is usually larger.", "Any gap is under 0.05 eV, as the valence and conduction bands touch or nearly do.", "The crystal comes out as a metal with its U, which suits insulators: a U favours moments, and an order of charges or orbitals that would open a gap can be missed."]}, "run_times": {"relaxation_and_ground_state": ["The learned potential PET-MAD, first guess at the structure, which DFT may not use (19 atoms): 15 s on 4 vCPUs (AMD EPYC).", "r²SCAN+U single point, 2 runs (19 atoms, 36 k-points, spin-polarised): 6.7 to 16 min each on 4 vCPUs (Intel Xeon).", "r²SCAN+U single point, 19 runs (light settings): from 33 s (19 atoms, 3×3×3 k-mesh, spin-polarised) to 52 min (38 atoms, 32 k-points, spin-polarised) on 16 vCPUs, summing to 3.2 h.", "r²SCAN+U single point (38 atoms, 168 k-points, spin-polarised): 2.8 h on 32 vCPUs (Intel Xeon).", "r²SCAN+U search for the lowest filling of the orbitals, 2 runs (19 atoms, spin-polarised, light settings): 7.5 min (8 k-points) and 16 min (15 k-points) on 4 vCPUs (Intel Xeon).", "r²SCAN+U relaxation, with its SCF unconverged, 2 runs (19 atoms, spin-polarised): 18 min (144 k-points, 2 steps) and 38 min (336 k-points, 1 step) on 16 vCPUs (Intel Xeon).", "r²SCAN+U relaxation, 2 runs (19 atoms, spin-polarised): 76 min (144 k-points, 8 steps) and 94 min (336 k-points, 2 steps) on 32 vCPUs (Intel Xeon).", "r²SCAN+U relaxation, 3 runs (19 atoms, spin-polarised): from 17 min to 31 min (both of those: 336 k-points, 2 steps) on 16 vCPUs, summing to 77 min.", "r²SCAN+U single point, with its SCF unconverged (38 atoms, 32 k-points, spin-polarised, light settings): 6.9 min on 16 vCPUs (Intel Xeon).", "r²SCAN+U single point, with its SCF unconverged (38 atoms, 168 k-points, spin-polarised): 14 min on 32 vCPUs (Intel Xeon).", "r²SCAN+U single point with band energies, 3 runs (19 atoms, 336 k-points, spin-polarised): from 9.5 min (bands at 30 k-points) to 13 min (bands at 427 k-points) on 16 vCPUs (Intel Xeon), summing to 34 min.", "r²SCAN+U single point with density of states (19 atoms, 64 k-points, 512-point k-mesh for the density of states, spin-polarised): 3.6 min on 16 vCPUs (Intel Xeon).", "r²SCAN+U+SOC single point with density of states (19 atoms, 64 k-points, 512-point k-mesh for the density of states): 28 min on 16 vCPUs (Intel Xeon).", "Together these used 298 vCPU-hours."]}}